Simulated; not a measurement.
{"material": "amorphous Y₀.₈Ta₀.₂O₁.₇ on GaN", "family": "amorphous insulators on GaN and silicon carbide", "design": {"channel": "GaN", "host": "Y", "guest": "Ta", "share": 0.2, "nitrogen": 0}, "what": "one periodic stack of amorphous Y₀.₈Ta₀.₂O₁.₇ and GaN(0001), with two interfaces", "formula": "Ga120Ta8Y32H18N120O77", "method": "Quenched from the melt with the learned potential PET-MAD, and partly relaxed in r²SCAN with the channel's inner planes held. The barriers use this stack's line-up, HSE06 edges for the channel, and dielectric-dependent PBE0 edges for the vibrating glass. The channel is two mirrored halves, whose backs are capped with hydrogen and face each other across a gap.", "check_against_measurements": {"summary": "Barriers for holes were compared with 18 photoemission values from three groups, mostly of simple oxides on GaN. A change of insulator within one group's values was 0.63 eV off, against 1.03 eV for predicting no change, but among the metal oxides alone it was hardly better than predicting no change. Barriers for electrons failed the same check (1.6 eV off, no better than no change), and oxynitrides, the interface's own dipole and the other properties are unchecked.", "properties": {"barrier for holes": {"bar": "missed, with an error in a change of 0.63 eV, where 0.5 was allowed and predicting no change gives 1.03", "least_change_taken_as_resolved": "0.65 eV"}}, "failed": {"barrier for electrons": "an error in a change of 1.63 eV, against a bar of 0.50 and 1.60 for predicting no change"}}, "known_limit": "Against 12 measured cases on GaN and SiC, ten of this method's conduction edges were within about 0.8 eV, as often high as low. MgO's was about 3 eV too low, and that of an oxide of Al and Ti 1.5 eV too high. So a change in the barrier for electrons between insulators was no better than predicting none.", "caveats": ["By our own rule, a cell is partly crystallised if its cations' strongest Bragg peak is over half a perfect crystal's. Glassy ones have 0.15 to 0.4 of it, and some lie between.", "The hybrid's gaps of these glasses can miss those of real films by about 2 eV either way. Silica's is 9.9 eV against a measured 8.9 (Afanas'ev and Stesmans, 2000), and MgO's barriers on GaN are 2.3 eV for holes and 0.1 for electrons, against a measured 1.2 and 2.8 (Supardan and colleagues, 2019)."], "quench_ps": 13.8, "partly_crystallised": false, "strongest_bragg_peak_of_the_cations": 0.402, "barriers_ev": {"electrons": 1.748, "holes": 0.936}, "r2scan_gap_at_one_k_point_ev": 2.219, "largest_force_left_ev_angstrom": 0.104, "structure_from_learned_potential": {"lattice_angstrom": [[9.567, 5.524, 0.0], [-9.567, 5.524, 0.0], [0.0, 0.0, 47.744]], "sites_fractional": [["Ga", 0.9909, 0.4922, 0.5888], ["Ga", 0.1669, 0.8345, 0.5792], ["Ga", 0.0072, 0.0041, 0.5874], ["Ga", 0.1639, 0.3314, 0.5907], ["Ga", 0.331, 0.6672, 0.5898], ["Ga", 0.3326, 0.171, 0.5876], ["Ga", 0.5023, 0.4995, 0.5872], ["Ga", 0.6564, 0.8272, 0.5875], ["Ga", 0.4979, 0.9984, 0.5864], ["Ga", 0.6675, 0.3344, 0.5876], ["Ga", 0.8323, 0.6753, 0.5888], ["Ga", 0.8302, 0.1583, 0.5907], ["N", 0.1618, 0.6628, 0.5752], ["N", 0.3322, 0.0031, 0.5731], ["N", 0.1678, 0.1713, 0.5739], ["N", 0.3302, 0.4995, 0.5759], ["N", 0.4932, 0.8302, 0.5735], ["N", 0.5006, 0.332, 0.5735], ["N", 0.6657, 0.6679, 0.5734], ["N", 0.8319, 0.994, 0.5753], ["N", 0.6686, 0.166, 0.575], ["N", 0.8324, 0.5055, 0.575], ["N", 0.0003, 0.8351, 0.5734], ["N", 0.9963, 0.3283, 0.5756], ["Ga", 0.1663, 0.6637, 0.5329], ["Ga", 0.3353, 0.0028, 0.5321], ["Ga", 0.167, 0.1681, 0.5334], ["Ga", 0.3325, 0.4993, 0.5344], ["Ga", 0.4991, 0.8323, 0.5331], ["Ga", 0.5005, 0.3335, 0.5332], ["Ga", 0.6665, 0.6669, 0.5332], ["Ga", 0.8327, 0.9995, 0.5341], ["Ga", 0.6683, 0.1673, 0.5338], ["Ga", 0.8332, 0.501, 0.5339], ["Ga", 0.9975, 0.8333, 0.5322], ["Ga", 0.9996, 0.3316, 0.5344], ["N", 0.0, 0.5, 0.5199], ["N", 0.1667, 0.8333, 0.5199], ["N", 0.0, 0.0, 0.5199], ["N", 0.1667, 0.3333, 0.5199], ["N", 0.3333, 0.6667, 0.5199], ["N", 0.3333, 0.1667, 0.5199], ["N", 0.5, 0.5, 0.5199], ["N", 0.6667, 0.8333, 0.5199], ["N", 0.5, 0.0, 0.5199], ["N", 0.6667, 0.3333, 0.5199], ["N", 0.8333, 0.6667, 0.5199], ["N", 0.8333, 0.1667, 0.5199], ["Ga", 0.0, 0.5, 0.4789], ["Ga", 0.1667, 0.8333, 0.4789], ["Ga", 0.0, 0.0, 0.4789], ["Ga", 0.1667, 0.3333, 0.4789], ["Ga", 0.3333, 0.6667, 0.4789], ["Ga", 0.3333, 0.1667, 0.4789], ["Ga", 0.5, 0.5, 0.4789], ["Ga", 0.6667, 0.8333, 0.4789], ["Ga", 0.5, 0.0, 0.4789], ["Ga", 0.6667, 0.3333, 0.4789], ["Ga", 0.8333, 0.6667, 0.4789], ["Ga", 0.8333, 0.1667, 0.4789], ["N", 0.1667, 0.6667, 0.4655], ["N", 0.3333, 1.0, 0.4655], ["N", 0.1667, 0.1667, 0.4655], ["N", 0.3333, 0.5, 0.4655], ["N", 0.5, 0.8333, 0.4655], ["N", 0.5, 0.3333, 0.4655], ["N", 0.6667, 0.6667, 0.4655], ["N", 0.8333, 1.0, 0.4655], ["N", 0.6667, 0.1667, 0.4655], ["N", 0.8333, 0.5, 0.4655], ["N", 0.0, 0.8333, 0.4655], ["N", 1.0, 0.3333, 0.4655], ["Ga", 0.1667, 0.6667, 0.4245], ["Ga", 0.3333, 1.0, 0.4245], ["Ga", 0.1667, 0.1667, 0.4245], ["Ga", 0.3333, 0.5, 0.4245], ["Ga", 0.5, 0.8333, 0.4245], ["Ga", 0.5, 0.3333, 0.4245], ["Ga", 0.6667, 0.6667, 0.4245], ["Ga", 0.8333, 1.0, 0.4245], ["Ga", 0.6667, 0.1667, 0.4245], ["Ga", 0.8333, 0.5, 0.4245], ["Ga", 0.0, 0.8333, 0.4245], ["Ga", 1.0, 0.3333, 0.4245], ["N", 0.0, 0.5, 0.4111], ["N", 0.1667, 0.8333, 0.4111], ["N", 0.0, 0.0, 0.4111], ["N", 0.1667, 0.3333, 0.4111], ["N", 0.3333, 0.6667, 0.4111], ["N", 0.3333, 0.1667, 0.4111], ["N", 0.5, 0.5, 0.4111], ["N", 0.6667, 0.8333, 0.4111], ["N", 0.5, 0.0, 0.4111], ["N", 0.6667, 0.3333, 0.4111], ["N", 0.8333, 0.6667, 0.4111], ["N", 0.8333, 0.1667, 0.4111], ["Ga", 0.0, 0.5, 0.3701], ["Ga", 0.1667, 0.8333, 0.3701], ["Ga", 0.0, 0.0, 0.3701], ["Ga", 0.1667, 0.3333, 0.3701], ["Ga", 0.3333, 0.6667, 0.3701], ["Ga", 0.3333, 0.1667, 0.3701], ["Ga", 0.5, 0.5, 0.3701], ["Ga", 0.6667, 0.8333, 0.3701], ["Ga", 0.5, 0.0, 0.3701], ["Ga", 0.6667, 0.3333, 0.3701], ["Ga", 0.8333, 0.6667, 0.3701], ["Ga", 0.8333, 0.1667, 0.3701], ["N", 0.1667, 0.6667, 0.3567], ["N", 0.3333, 1.0, 0.3567], ["N", 0.1667, 0.1667, 0.3567], ["N", 0.3333, 0.5, 0.3567], ["N", 0.5, 0.8333, 0.3567], ["N", 0.5, 0.3333, 0.3567], ["N", 0.6667, 0.6667, 0.3567], ["N", 0.8333, 1.0, 0.3567], ["N", 0.6667, 0.1667, 0.3567], ["N", 0.8333, 0.5, 0.3567], ["N", 0.0, 0.8333, 0.3567], ["N", 1.0, 0.3333, 0.3567], ["H", 0.3333, 1.0, 0.3353], ["H", 0.1667, 0.1667, 0.3353], ["H", 0.3333, 0.5, 0.3353], ["H", 0.5, 0.8333, 0.3353], ["H", 0.6667, 0.6667, 0.3353], ["H", 0.6667, 0.1667, 0.3353], ["H", 0.8333, 0.5, 0.3353], ["H", 0.0, 0.8333, 0.3353], ["H", 1.0, 0.3333, 0.3353], ["Ga", 0.0009, 0.5006, 0.9963], ["Ga", 0.1677, 0.8347, 0.0017], ["Ga", 0.9984, 0.0047, 0.001], ["Ga", 0.1714, 0.33, 0.9951], ["Ga", 0.3342, 0.6646, 0.0011], ["Ga", 0.3344, 0.1677, 0.0003], ["Ga", 0.5041, 0.5052, 0.9988], ["Ga", 0.6664, 0.8349, 0.0007], ["Ga", 0.4966, 0.9952, 0.002], ["Ga", 0.6677, 0.3361, 0.9996], ["Ga", 0.833, 0.6697, 0.9998], ["Ga", 0.8338, 0.1686, 0.0079], ["N", 0.1651, 0.6648, 0.0132], ["N", 0.333, 0.0018, 0.0146], ["N", 0.168, 0.1692, 0.0133], ["N", 0.3316, 0.4956, 0.0121], ["N", 0.4997, 0.8311, 0.0147], ["N", 0.5013, 0.3368, 0.0129], ["N", 0.6684, 0.6696, 0.0141], ["N", 0.8307, 0.0008, 0.0153], ["N", 0.6647, 0.1663, 0.0139], ["N", 0.836, 0.5024, 0.0128], ["N", 0.0009, 0.8367, 0.0133], ["N", 0.0057, 0.3346, 0.0114], ["Ga", 0.1661, 0.666, 0.054], ["Ga", 0.3327, 0.0005, 0.0549], ["Ga", 0.1673, 0.168, 0.0539], ["Ga", 0.3331, 0.4986, 0.0535], ["Ga", 0.5, 0.8325, 0.0549], ["Ga", 0.5002, 0.3344, 0.0539], ["Ga", 0.6668, 0.6664, 0.0544], ["Ga", 0.8328, 0.9982, 0.0558], ["Ga", 0.6648, 0.1669, 0.0554], ["Ga", 0.8344, 0.5007, 0.0536], ["Ga", 0.9998, 0.8333, 0.0543], ["Ga", 0.0043, 0.3367, 0.054], ["N", 0.0, 0.5, 0.0678], ["N", 0.1667, 0.8333, 0.0678], ["N", 0.0, 0.0, 0.0678], ["N", 0.1667, 0.3333, 0.0678], ["N", 0.3333, 0.6667, 0.0678], ["N", 0.3333, 0.1667, 0.0678], ["N", 0.5, 0.5, 0.0678], ["N", 0.6667, 0.8333, 0.0678], ["N", 0.5, 0.0, 0.0678], ["N", 0.6667, 0.3333, 0.0678], ["N", 0.8333, 0.6667, 0.0678], ["N", 0.8333, 0.1667, 0.0678], ["Ga", 0.0, 0.5, 0.1088], ["Ga", 0.1667, 0.8333, 0.1088], ["Ga", 0.0, 0.0, 0.1088], ["Ga", 0.1667, 0.3333, 0.1088], ["Ga", 0.3333, 0.6667, 0.1088], ["Ga", 0.3333, 0.1667, 0.1088], ["Ga", 0.5, 0.5, 0.1088], ["Ga", 0.6667, 0.8333, 0.1088], ["Ga", 0.5, 0.0, 0.1088], ["Ga", 0.6667, 0.3333, 0.1088], ["Ga", 0.8333, 0.6667, 0.1088], ["Ga", 0.8333, 0.1667, 0.1088], ["N", 0.1667, 0.6667, 0.1222], ["N", 0.3333, 1.0, 0.1222], ["N", 0.1667, 0.1667, 0.1222], ["N", 0.3333, 0.5, 0.1222], ["N", 0.5, 0.8333, 0.1222], ["N", 0.5, 0.3333, 0.1222], ["N", 0.6667, 0.6667, 0.1222], ["N", 0.8333, 1.0, 0.1222], ["N", 0.6667, 0.1667, 0.1222], ["N", 0.8333, 0.5, 0.1222], ["N", 0.0, 0.8333, 0.1222], ["N", 1.0, 0.3333, 0.1222], ["Ga", 0.1667, 0.6667, 0.1632], ["Ga", 0.3333, 1.0, 0.1632], ["Ga", 0.1667, 0.1667, 0.1632], ["Ga", 0.3333, 0.5, 0.1632], ["Ga", 0.5, 0.8333, 0.1632], ["Ga", 0.5, 0.3333, 0.1632], ["Ga", 0.6667, 0.6667, 0.1632], ["Ga", 0.8333, 1.0, 0.1632], ["Ga", 0.6667, 0.1667, 0.1632], ["Ga", 0.8333, 0.5, 0.1632], ["Ga", 0.0, 0.8333, 0.1632], ["Ga", 1.0, 0.3333, 0.1632], ["N", 0.0, 0.5, 0.1766], ["N", 0.1667, 0.8333, 0.1766], ["N", 0.0, 0.0, 0.1766], ["N", 0.1667, 0.3333, 0.1766], ["N", 0.3333, 0.6667, 0.1766], ["N", 0.3333, 0.1667, 0.1766], ["N", 0.5, 0.5, 0.1766], ["N", 0.6667, 0.8333, 0.1766], ["N", 0.5, 0.0, 0.1766], ["N", 0.6667, 0.3333, 0.1766], ["N", 0.8333, 0.6667, 0.1766], ["N", 0.8333, 0.1667, 0.1766], ["Ga", 0.0, 0.5, 0.2176], ["Ga", 0.1667, 0.8333, 0.2176], ["Ga", 0.0, 0.0, 0.2176], ["Ga", 0.1667, 0.3333, 0.2176], ["Ga", 0.3333, 0.6667, 0.2176], ["Ga", 0.3333, 0.1667, 0.2176], ["Ga", 0.5, 0.5, 0.2176], ["Ga", 0.6667, 0.8333, 0.2176], ["Ga", 0.5, 0.0, 0.2176], ["Ga", 0.6667, 0.3333, 0.2176], ["Ga", 0.8333, 0.6667, 0.2176], ["Ga", 0.8333, 0.1667, 0.2176], ["N", 0.1667, 0.6667, 0.231], ["N", 0.3333, 1.0, 0.231], ["N", 0.1667, 0.1667, 0.231], ["N", 0.3333, 0.5, 0.231], ["N", 0.5, 0.8333, 0.231], ["N", 0.5, 0.3333, 0.231], ["N", 0.6667, 0.6667, 0.231], ["N", 0.8333, 1.0, 0.231], ["N", 0.6667, 0.1667, 0.231], ["N", 0.8333, 0.5, 0.231], ["N", 0.0, 0.8333, 0.231], ["N", 1.0, 0.3333, 0.231], ["H", 0.3333, 1.0, 0.2524], ["H", 0.1667, 0.1667, 0.2524], ["H", 0.3333, 0.5, 0.2524], ["H", 0.5, 0.8333, 0.2524], ["H", 0.6667, 0.6667, 0.2524], ["H", 0.6667, 0.1667, 0.2524], ["H", 0.8333, 0.5, 0.2524], ["H", 0.0, 0.8333, 0.2524], ["H", 1.0, 0.3333, 0.2524], ["Y", 0.5522, 0.148, 0.9327], ["Y", 0.6069, 0.664, 0.7074], ["O", 0.6943, 0.0744, 0.9108], ["Y", 0.8343, 0.9283, 0.6445], ["O", 0.4571, 0.139, 0.7313], ["O", 0.3448, 0.5185, 0.8157], ["O", 0.7588, 0.3357, 0.7486], ["O", 0.1068, 0.0819, 0.9155], ["Y", 0.1158, 0.6533, 0.6537], ["Y", 0.8423, 0.754, 0.7661], ["O", 0.7454, 0.867, 0.687], ["O", 0.8798, 0.3359, 0.6972], ["O", 0.0236, 0.5634, 0.7367], ["O", 0.3344, 0.1745, 0.6258], ["O", 0.9726, 0.0977, 0.6825], ["O", 0.6305, 0.8247, 0.626], ["Y", 0.0105, 0.8675, 0.9382], ["O", 0.5034, 0.9373, 0.7243], ["O", 0.8339, 0.1206, 0.7367], ["O", 0.9436, 0.6874, 0.8489], ["Ta", 0.6313, 0.7011, 0.9364], ["O", 0.5488, 0.0528, 0.6789], ["O", 0.4301, 0.5099, 0.7306], ["Y", 0.3644, 0.5047, 0.652], ["Y", 0.8342, 0.5095, 0.9361], ["O", 0.7855, 0.8231, 0.8033], ["O", 0.2666, 0.3368, 0.6855], ["O", 0.6776, 0.8502, 0.9626], ["O", 0.6856, 0.83, 0.8564], ["O", 0.5071, 0.7211, 0.914], ["Y", 0.8144, 0.7431, 0.8774], ["O", 0.092, 0.5494, 0.7927], ["Y", 0.2874, 0.0411, 0.7652], ["O", 0.8356, 0.1291, 0.629], ["Y", 0.3386, 0.4415, 0.7719], ["Ta", 0.3633, 0.9678, 0.7046], ["O", 0.4703, 0.9743, 0.9644], ["O", 0.6641, 0.56, 0.8508], ["O", 0.5278, 0.5502, 0.9612], ["O", 0.3283, 0.1075, 0.6836], ["O", 0.6619, 0.0668, 0.8503], ["Ta", 0.8696, 0.9946, 0.7169], ["O", 0.6571, 0.3542, 0.6969], ["O", 0.9749, 0.7172, 0.9052], ["O", 0.8362, 0.6835, 0.9611], ["O", 0.9588, 0.2361, 0.8088], ["Y", 0.7888, 0.008, 0.8213], ["O", 0.4033, 0.9309, 0.9127], ["Ta", 0.2709, 0.2293, 0.9299], ["O", 0.3582, 0.2663, 0.7588], ["Y", 0.237, 0.5081, 0.7138], ["O", 0.7075, 0.8307, 0.7413], ["O", 0.0342, 0.0077, 0.6256], ["O", 0.6726, 0.326, 0.962], ["O", 0.7046, 0.3427, 0.9061], ["Y", 0.5809, 0.6533, 0.8215], ["O", 0.9802, 0.4771, 0.6271], ["O", 0.789, 0.4852, 0.7988], ["Y", 0.1794, 0.1531, 0.6567], ["Y", 0.1769, 0.4626, 0.9149], ["Y", 0.5128, 0.8318, 0.7591], ["O", 0.9924, 0.4863, 0.9586], ["O", 0.6746, 0.5831, 0.9101], ["Y", 0.5443, 0.8907, 0.8826], ["O", 0.9775, 0.2769, 0.9037], ["O", 0.7651, 0.5899, 0.7309], ["O", 0.3155, 0.6712, 0.6285], ["O", 0.3337, 0.1688, 0.9619], ["O", 0.8392, 0.7144, 0.6268], ["O", 0.0578, 0.7923, 0.7758], ["O", 0.2875, 0.834, 0.6752], ["O", 0.144, 0.5046, 0.6737], ["O", 0.1373, 0.3632, 0.7493], ["Y", 0.969, 0.3086, 0.6565], ["O", 0.1637, 0.3236, 0.6302], ["Y", 0.1397, 0.7047, 0.8736], ["O", 0.9319, 0.4396, 0.8494], ["O", 0.187, 0.319, 0.9556], ["Y", 0.4672, 0.9915, 0.8209], ["Ta", 0.3133, 0.8086, 0.9428], ["O", 0.3518, 0.8506, 0.8556], ["Y", 0.5931, 0.3495, 0.7742], ["O", 0.4719, 0.9899, 0.6239], ["Ta", 0.1553, 0.697, 0.7662], ["Y", 0.6753, 0.1693, 0.7162], ["Y", 0.8893, 0.0813, 0.9282], ["Y", 0.7096, 0.5219, 0.6493], ["O", 0.9855, 0.9551, 0.7373], ["O", 0.3049, 0.6567, 0.7514], ["O", 0.5749, 0.5395, 0.7837], ["Y", 0.4883, 0.8497, 0.655], ["O", 0.9134, 0.5988, 0.6796], ["O", 0.9766, 0.0173, 0.964], ["O", 0.1862, 0.5349, 0.8711], ["O", 0.458, 0.1513, 0.7963], ["O", 0.6711, 0.3369, 0.6264], ["Y", 0.7907, 0.2512, 0.8774], ["Ta", 0.8457, 0.4879, 0.7122], ["Y", 0.9492, 0.3296, 0.7663], ["O", 0.4347, 0.6716, 0.6846], ["O", 0.6026, 0.9368, 0.798], ["Y", 0.127, 0.4428, 0.8297], ["O", 0.1762, 0.8391, 0.9618], ["O", 0.1899, 0.6709, 0.9171], ["Y", 0.428, 0.3186, 0.7099], ["O", 0.5223, 0.5041, 0.6247], ["O", 0.3317, 0.3875, 0.9061], ["O", 0.3387, 0.6759, 0.9627], ["O", 0.6568, 0.3287, 0.8522], ["O", 0.5504, 0.4977, 0.6784], ["Ta", 0.8062, 0.4995, 0.8368], ["O", 0.4113, 0.2036, 0.91], ["Y", 0.5495, 0.3915, 0.8858], ["O", 0.2279, 0.8694, 0.7319], ["O", 0.3242, 0.8602, 0.7836], ["O", 0.8161, 0.8607, 0.9161], ["Y", 0.5004, 0.1645, 0.6475]]}, "structure_after_r2scan": {"lattice_angstrom": [[9.567, 5.524, 0.0], [-9.567, 5.524, 0.0], [0.0, 0.0, 47.744]], "sites_fractional": [["Ga", 0.9931, 0.4902, 0.5893], ["Ga", 0.1686, 0.8337, 0.5797], ["Ga", 0.0099, 0.003, 0.5873], ["Ga", 0.1673, 0.3297, 0.5906], ["Ga", 0.332, 0.6644, 0.5893], ["Ga", 0.3369, 0.1701, 0.5886], ["Ga", 0.5057, 0.4994, 0.587], ["Ga", 0.6607, 0.8278, 0.5877], ["Ga", 0.5004, 0.9986, 0.5867], ["Ga", 0.6686, 0.3317, 0.5875], ["Ga", 0.8351, 0.6737, 0.588], ["Ga", 0.8334, 0.1574, 0.5907], ["N", 0.1631, 0.6618, 0.5752], ["N", 0.3344, 0.0022, 0.5735], ["N", 0.1719, 0.1699, 0.5742], ["N", 0.333, 0.4982, 0.5757], ["N", 0.4958, 0.8297, 0.5739], ["N", 0.5026, 0.3311, 0.5735], ["N", 0.6684, 0.668, 0.5732], ["N", 0.8352, 0.9937, 0.5751], ["N", 0.6712, 0.1647, 0.5748], ["N", 0.8344, 0.5032, 0.575], ["N", 0.0025, 0.8344, 0.573], ["N", 0.9997, 0.3275, 0.5757], ["Ga", 0.1662, 0.6635, 0.5331], ["Ga", 0.3356, 0.0029, 0.5324], ["Ga", 0.1678, 0.1681, 0.5337], ["Ga", 0.3328, 0.4989, 0.5344], ["Ga", 0.4996, 0.8324, 0.5334], ["Ga", 0.5005, 0.3332, 0.5333], ["Ga", 0.6667, 0.667, 0.5332], ["Ga", 0.8332, 0.9994, 0.5341], ["Ga", 0.6686, 0.167, 0.5339], ["Ga", 0.8334, 0.5006, 0.534], ["Ga", 0.998, 0.8334, 0.5322], ["Ga", 0.9999, 0.3314, 0.5345], ["N", 0.0, 0.5, 0.5199], ["N", 0.1667, 0.8333, 0.5199], ["N", 0.0, 0.0, 0.5199], ["N", 0.1667, 0.3333, 0.5199], ["N", 0.3333, 0.6667, 0.5199], ["N", 0.3333, 0.1667, 0.5199], ["N", 0.5, 0.5, 0.5199], ["N", 0.6667, 0.8333, 0.5199], ["N", 0.5, 0.0, 0.5199], ["N", 0.6667, 0.3333, 0.5199], ["N", 0.8333, 0.6667, 0.5199], ["N", 0.8333, 0.1667, 0.5199], ["Ga", 0.0, 0.5, 0.4789], ["Ga", 0.1667, 0.8333, 0.4789], ["Ga", 0.0, 0.0, 0.4789], ["Ga", 0.1667, 0.3333, 0.4789], ["Ga", 0.3333, 0.6667, 0.4789], ["Ga", 0.3333, 0.1667, 0.4789], ["Ga", 0.5, 0.5, 0.4789], ["Ga", 0.6667, 0.8333, 0.4789], ["Ga", 0.5, 0.0, 0.4789], ["Ga", 0.6667, 0.3333, 0.4789], ["Ga", 0.8333, 0.6667, 0.4789], ["Ga", 0.8333, 0.1667, 0.4789], ["N", 0.1667, 0.6667, 0.4655], ["N", 0.3333, 1.0, 0.4655], ["N", 0.1667, 0.1667, 0.4655], ["N", 0.3333, 0.5, 0.4655], ["N", 0.5, 0.8333, 0.4655], ["N", 0.5, 0.3333, 0.4655], ["N", 0.6667, 0.6667, 0.4655], ["N", 0.8333, 1.0, 0.4655], ["N", 0.6667, 0.1667, 0.4655], ["N", 0.8333, 0.5, 0.4655], ["N", 0.0, 0.8333, 0.4655], ["N", 1.0, 0.3333, 0.4655], ["Ga", 0.1667, 0.6667, 0.4245], ["Ga", 0.3333, 1.0, 0.4245], ["Ga", 0.1667, 0.1667, 0.4245], ["Ga", 0.3333, 0.5, 0.4245], ["Ga", 0.5, 0.8333, 0.4245], ["Ga", 0.5, 0.3333, 0.4245], ["Ga", 0.6667, 0.6667, 0.4245], ["Ga", 0.8333, 1.0, 0.4245], ["Ga", 0.6667, 0.1667, 0.4245], ["Ga", 0.8333, 0.5, 0.4245], ["Ga", 0.0, 0.8333, 0.4245], ["Ga", 1.0, 0.3333, 0.4245], ["N", 0.0, 0.5, 0.4111], ["N", 0.1667, 0.8333, 0.4111], ["N", 0.0, 0.0, 0.4111], ["N", 0.1667, 0.3333, 0.4111], ["N", 0.3333, 0.6667, 0.4111], ["N", 0.3333, 0.1667, 0.4111], ["N", 0.5, 0.5, 0.4111], ["N", 0.6667, 0.8333, 0.4111], ["N", 0.5, 0.0, 0.4111], ["N", 0.6667, 0.3333, 0.4111], ["N", 0.8333, 0.6667, 0.4111], ["N", 0.8333, 0.1667, 0.4111], ["Ga", 0.0, 0.5, 0.3701], ["Ga", 0.1667, 0.8333, 0.3701], ["Ga", 0.0, 0.0, 0.3701], ["Ga", 0.1667, 0.3333, 0.3701], ["Ga", 0.3333, 0.6667, 0.3701], ["Ga", 0.3333, 0.1667, 0.3701], ["Ga", 0.5, 0.5, 0.3701], ["Ga", 0.6667, 0.8333, 0.3701], ["Ga", 0.5, 0.0, 0.3701], ["Ga", 0.6667, 0.3333, 0.3701], ["Ga", 0.8333, 0.6667, 0.3701], ["Ga", 0.8333, 0.1667, 0.3701], ["N", 0.1667, 0.6667, 0.3567], ["N", 0.3333, 1.0, 0.3567], ["N", 0.1667, 0.1667, 0.3567], ["N", 0.3333, 0.5, 0.3567], ["N", 0.5, 0.8333, 0.3567], ["N", 0.5, 0.3333, 0.3567], ["N", 0.6667, 0.6667, 0.3567], ["N", 0.8333, 1.0, 0.3567], ["N", 0.6667, 0.1667, 0.3567], ["N", 0.8333, 0.5, 0.3567], ["N", 0.0, 0.8333, 0.3567], ["N", 1.0, 0.3333, 0.3567], ["H", 0.3333, 1.0, 0.3353], ["H", 0.1667, 0.1667, 0.3353], ["H", 0.3333, 0.5, 0.3353], ["H", 0.5, 0.8333, 0.3353], ["H", 0.6667, 0.6667, 0.3353], ["H", 0.6667, 0.1667, 0.3353], ["H", 0.8333, 0.5, 0.3353], ["H", 0.0, 0.8333, 0.3353], ["H", 1.0, 0.3333, 0.3353], ["Ga", 0.9992, 0.5006, 0.9956], ["Ga", 0.166, 0.835, 0.0015], ["Ga", 0.9971, 0.0056, 0.0007], ["Ga", 0.1695, 0.3311, 0.9956], ["Ga", 0.333, 0.6656, 0.001], ["Ga", 0.3326, 0.1684, 0.9997], ["Ga", 0.5026, 0.5059, 0.9986], ["Ga", 0.6656, 0.8359, 0.0004], ["Ga", 0.4953, 0.9955, 0.0015], ["Ga", 0.6659, 0.3362, 0.9992], ["Ga", 0.8313, 0.6702, 0.9994], ["Ga", 0.833, 0.1691, 0.0078], ["N", 0.1634, 0.6652, 0.0129], ["N", 0.3317, 0.0023, 0.0142], ["N", 0.1668, 0.1696, 0.0132], ["N", 0.3311, 0.4969, 0.0122], ["N", 0.4991, 0.832, 0.0145], ["N", 0.4998, 0.3373, 0.0127], ["N", 0.6673, 0.6705, 0.0138], ["N", 0.8297, 0.001, 0.0152], ["N", 0.6635, 0.1667, 0.0136], ["N", 0.835, 0.503, 0.0123], ["N", 0.9994, 0.837, 0.013], ["N", 0.0043, 0.336, 0.0115], ["Ga", 0.1658, 0.666, 0.0538], ["Ga", 0.3326, 0.0006, 0.0547], ["Ga", 0.1673, 0.168, 0.0538], ["Ga", 0.3332, 0.4989, 0.0534], ["Ga", 0.5, 0.8327, 0.0547], ["Ga", 0.4999, 0.3344, 0.0537], ["Ga", 0.6666, 0.6666, 0.0542], ["Ga", 0.8327, 0.9981, 0.0557], ["Ga", 0.6643, 0.1669, 0.0551], ["Ga", 0.8343, 0.501, 0.0533], ["Ga", 0.9996, 0.8334, 0.0541], ["Ga", 0.0042, 0.337, 0.054], ["N", 0.0, 0.5, 0.0678], ["N", 0.1667, 0.8333, 0.0678], ["N", 0.0, 0.0, 0.0678], ["N", 0.1667, 0.3333, 0.0678], ["N", 0.3333, 0.6667, 0.0678], ["N", 0.3333, 0.1667, 0.0678], ["N", 0.5, 0.5, 0.0678], ["N", 0.6667, 0.8333, 0.0678], ["N", 0.5, 0.0, 0.0678], ["N", 0.6667, 0.3333, 0.0678], ["N", 0.8333, 0.6667, 0.0678], ["N", 0.8333, 0.1667, 0.0678], ["Ga", 0.0, 0.5, 0.1088], ["Ga", 0.1667, 0.8333, 0.1088], ["Ga", 0.0, 0.0, 0.1088], ["Ga", 0.1667, 0.3333, 0.1088], ["Ga", 0.3333, 0.6667, 0.1088], ["Ga", 0.3333, 0.1667, 0.1088], ["Ga", 0.5, 0.5, 0.1088], ["Ga", 0.6667, 0.8333, 0.1088], ["Ga", 0.5, 0.0, 0.1088], ["Ga", 0.6667, 0.3333, 0.1088], ["Ga", 0.8333, 0.6667, 0.1088], ["Ga", 0.8333, 0.1667, 0.1088], ["N", 0.1667, 0.6667, 0.1222], ["N", 0.3333, 1.0, 0.1222], ["N", 0.1667, 0.1667, 0.1222], ["N", 0.3333, 0.5, 0.1222], ["N", 0.5, 0.8333, 0.1222], ["N", 0.5, 0.3333, 0.1222], ["N", 0.6667, 0.6667, 0.1222], ["N", 0.8333, 1.0, 0.1222], ["N", 0.6667, 0.1667, 0.1222], ["N", 0.8333, 0.5, 0.1222], ["N", 0.0, 0.8333, 0.1222], ["N", 1.0, 0.3333, 0.1222], ["Ga", 0.1667, 0.6667, 0.1632], ["Ga", 0.3333, 1.0, 0.1632], ["Ga", 0.1667, 0.1667, 0.1632], ["Ga", 0.3333, 0.5, 0.1632], ["Ga", 0.5, 0.8333, 0.1632], ["Ga", 0.5, 0.3333, 0.1632], ["Ga", 0.6667, 0.6667, 0.1632], ["Ga", 0.8333, 1.0, 0.1632], ["Ga", 0.6667, 0.1667, 0.1632], ["Ga", 0.8333, 0.5, 0.1632], ["Ga", 0.0, 0.8333, 0.1632], ["Ga", 1.0, 0.3333, 0.1632], ["N", 0.0, 0.5, 0.1766], ["N", 0.1667, 0.8333, 0.1766], ["N", 0.0, 0.0, 0.1766], ["N", 0.1667, 0.3333, 0.1766], ["N", 0.3333, 0.6667, 0.1766], ["N", 0.3333, 0.1667, 0.1766], ["N", 0.5, 0.5, 0.1766], ["N", 0.6667, 0.8333, 0.1766], ["N", 0.5, 0.0, 0.1766], ["N", 0.6667, 0.3333, 0.1766], ["N", 0.8333, 0.6667, 0.1766], ["N", 0.8333, 0.1667, 0.1766], ["Ga", 0.0, 0.5, 0.2176], ["Ga", 0.1667, 0.8333, 0.2176], ["Ga", 0.0, 0.0, 0.2176], ["Ga", 0.1667, 0.3333, 0.2176], ["Ga", 0.3333, 0.6667, 0.2176], ["Ga", 0.3333, 0.1667, 0.2176], ["Ga", 0.5, 0.5, 0.2176], ["Ga", 0.6667, 0.8333, 0.2176], ["Ga", 0.5, 0.0, 0.2176], ["Ga", 0.6667, 0.3333, 0.2176], ["Ga", 0.8333, 0.6667, 0.2176], ["Ga", 0.8333, 0.1667, 0.2176], ["N", 0.1667, 0.6667, 0.231], ["N", 0.3333, 1.0, 0.231], ["N", 0.1667, 0.1667, 0.231], ["N", 0.3333, 0.5, 0.231], ["N", 0.5, 0.8333, 0.231], ["N", 0.5, 0.3333, 0.231], ["N", 0.6667, 0.6667, 0.231], ["N", 0.8333, 1.0, 0.231], ["N", 0.6667, 0.1667, 0.231], ["N", 0.8333, 0.5, 0.231], ["N", 0.0, 0.8333, 0.231], ["N", 1.0, 0.3333, 0.231], ["H", 0.3333, 1.0, 0.2524], ["H", 0.1667, 0.1667, 0.2524], ["H", 0.3333, 0.5, 0.2524], ["H", 0.5, 0.8333, 0.2524], ["H", 0.6667, 0.6667, 0.2524], ["H", 0.6667, 0.1667, 0.2524], ["H", 0.8333, 0.5, 0.2524], ["H", 0.0, 0.8333, 0.2524], ["H", 1.0, 0.3333, 0.2524], ["Y", 0.5385, 0.1502, 0.9324], ["Y", 0.6262, 0.6529, 0.7063], ["O", 0.6769, 0.0712, 0.9105], ["Y", 0.8444, 0.9188, 0.6454], ["O", 0.4606, 0.1247, 0.7327], ["O", 0.3244, 0.4911, 0.8178], ["O", 0.7656, 0.3039, 0.7489], ["O", 0.0974, 0.0821, 0.915], ["Y", 0.1142, 0.6405, 0.6556], ["Y", 0.7998, 0.7007, 0.7727], ["O", 0.8142, 0.8329, 0.6879], ["O", 0.8829, 0.3179, 0.6965], ["O", 0.0261, 0.5418, 0.7336], ["O", 0.3484, 0.1739, 0.6268], ["O", 0.9762, 0.0941, 0.6808], ["O", 0.641, 0.8261, 0.6261], ["Y", 0.0055, 0.8692, 0.9376], ["O", 0.5097, 0.9193, 0.7269], ["O", 0.8508, 0.1008, 0.7349], ["O", 0.9208, 0.6506, 0.8501], ["Ta", 0.6278, 0.701, 0.9362], ["O", 0.5507, 0.0304, 0.6796], ["O", 0.44, 0.5095, 0.7299], ["Y", 0.372, 0.4961, 0.6524], ["Y", 0.8251, 0.5079, 0.9354], ["O", 0.7981, 0.8159, 0.8098], ["O", 0.2752, 0.3273, 0.6851], ["O", 0.6775, 0.8542, 0.9621], ["O", 0.6747, 0.8281, 0.8587], ["O", 0.5042, 0.7231, 0.9144], ["Y", 0.8045, 0.7363, 0.876], ["O", 0.0771, 0.5204, 0.7901], ["Y", 0.2711, 0.0247, 0.7635], ["O", 0.8437, 0.1283, 0.6285], ["Y", 0.3417, 0.4392, 0.7724], ["Ta", 0.3728, 0.9524, 0.7062], ["O", 0.4676, 0.975, 0.9639], ["O", 0.6447, 0.5572, 0.8505], ["O", 0.5245, 0.5493, 0.961], ["O", 0.3361, 0.0941, 0.6847], ["O", 0.6487, 0.0584, 0.8491], ["Ta", 0.908, 0.9837, 0.717], ["O", 0.655, 0.3215, 0.6957], ["O", 0.9707, 0.7193, 0.9048], ["O", 0.8312, 0.6835, 0.9606], ["O", 0.9553, 0.2113, 0.807], ["Y", 0.7807, 0.9943, 0.8223], ["O", 0.3891, 0.9331, 0.9124], ["Ta", 0.2583, 0.23, 0.93], ["O", 0.3777, 0.2699, 0.7596], ["Y", 0.2487, 0.5078, 0.7142], ["O", 0.7475, 0.8237, 0.7405], ["O", 0.0413, 0.0033, 0.6252], ["O", 0.6682, 0.3266, 0.9616], ["O", 0.6937, 0.3429, 0.9054], ["Y", 0.5542, 0.6619, 0.8241], ["O", 0.9847, 0.4722, 0.6275], ["O", 0.7309, 0.4863, 0.797], ["Y", 0.1894, 0.1434, 0.6572], ["Y", 0.1479, 0.451, 0.9166], ["Y", 0.5312, 0.791, 0.7588], ["O", 0.9881, 0.4848, 0.9576], ["O", 0.6683, 0.5827, 0.9099], ["Y", 0.5343, 0.8903, 0.8831], ["O", 0.9537, 0.2637, 0.9051], ["O", 0.7379, 0.5359, 0.7331], ["O", 0.3153, 0.663, 0.628], ["O", 0.329, 0.169, 0.9614], ["O", 0.8464, 0.7113, 0.6259], ["O", 0.0157, 0.7415, 0.771], ["O", 0.2889, 0.8178, 0.6769], ["O", 0.1571, 0.497, 0.6736], ["O", 0.1512, 0.3535, 0.7475], ["Y", 0.9815, 0.2967, 0.6568], ["O", 0.1728, 0.3177, 0.6298], ["Y", 0.1302, 0.7029, 0.8747], ["O", 0.8799, 0.3902, 0.8389], ["O", 0.1792, 0.32, 0.9564], ["Y", 0.4458, 0.9576, 0.8194], ["Ta", 0.3085, 0.8091, 0.9428], ["O", 0.343, 0.8306, 0.8561], ["Y", 0.5869, 0.3001, 0.77], ["O", 0.4788, 0.9932, 0.6242], ["Ta", 0.1425, 0.6776, 0.7654], ["Y", 0.6867, 0.1421, 0.7156], ["Y", 0.8657, 0.0689, 0.929], ["Y", 0.7189, 0.5195, 0.6483], ["O", 0.0607, 0.0009, 0.7347], ["O", 0.3073, 0.649, 0.753], ["O", 0.5605, 0.62, 0.7802], ["Y", 0.4839, 0.8389, 0.6527], ["O", 0.9072, 0.5801, 0.6805], ["O", 0.9723, 0.0179, 0.9638], ["O", 0.1243, 0.5079, 0.8711], ["O", 0.4536, 0.1227, 0.7944], ["O", 0.6731, 0.3326, 0.626], ["Y", 0.7737, 0.2442, 0.8765], ["Ta", 0.8419, 0.4622, 0.7122], ["Y", 0.9577, 0.3023, 0.7641], ["O", 0.4622, 0.6738, 0.6831], ["O", 0.5742, 0.8758, 0.8014], ["Y", 0.1019, 0.4214, 0.8287], ["O", 0.1692, 0.8361, 0.9615], ["O", 0.1909, 0.6695, 0.9167], ["Y", 0.4353, 0.3115, 0.7103], ["O", 0.5307, 0.5063, 0.6243], ["O", 0.3105, 0.3859, 0.9061], ["O", 0.3355, 0.6776, 0.9628], ["O", 0.626, 0.3187, 0.8527], ["O", 0.557, 0.481, 0.6781], ["Ta", 0.7725, 0.4793, 0.8348], ["O", 0.3986, 0.2066, 0.9096], ["Y", 0.5336, 0.3925, 0.8855], ["O", 0.2318, 0.8531, 0.7329], ["O", 0.2777, 0.8392, 0.7875], ["O", 0.81, 0.8566, 0.9155], ["Y", 0.5139, 0.1644, 0.6506]]}, "definitions": "The barrier for holes is the channel's valence edge less the insulator's, and that for electrons is the insulator's conduction edge less the channel's. By our own rule, the glass's valence edge passes over one filled level for every 20 anions, which in oxides usually puts it 0.2 to 0.7 eV under the highest, and with nitrogen can put it further. Its conduction edge passes over up to as many empty levels that are spread over fewer than ten atoms.", "run_times": ["r²SCAN and HSE06 on the channel's crystal (4 atoms): 11 s on 16 vCPUs (Intel Xeon).", "melt, quench and vibrations of the glass with PET-MAD, 6 runs (97 atoms): 1,615 to 3,636 s each on 4 vCPUs (AMD EPYC).", "r²SCAN relaxation of the glass in the DFT code, 6 runs (97 atoms): 122 to 611 s each on 16 vCPUs (AMD EPYC, Intel Xeon).", "levels of the glass in the DFT code, once with HSE06 and twice with dielectric-dependent PBE0, 6 runs (97 atoms): 213 to 469 s each on 16 vCPUs (AMD EPYC, Intel Xeon).", "melt and quench of the insulator on the channel with PET-MAD, 10 runs (285 atoms): 750 to 3,340 s each on 16 vCPUs (AMD EPYC, Intel Xeon).", "r²SCAN relaxation of the stack in the DFT code, 10 runs (375 atoms): 489 to 903 s each on 16 vCPUs (AMD EPYC, Intel Xeon)."]}